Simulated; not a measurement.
{"series": "Core levels after adsorption of SiMe2(NMe2)2 on the close-packed faces of bare metals", "what_changes": "the metal", "about": "These values are gathered from the members' own records, and the series may have further members that aren't given here. A pair of members is compared in the methods that have both. The methods disagree on it if two put it in opposite orders, each by more than any stated margin, and it's otherwise too close to tell if one is within that margin. Signs are counted likewise. A percentage is null where the mean size is within the margin. Agreement between methods doesn't show that they're right.", "quantities": [{"quantity": "Si 2p3/2 binding energy from the Fermi level, in eV", "methods_and_checks": ["Plane-wave PAW DFT in VASP 6.6.1, as the difference of total energies with and without a core hole, corrected on a surface for the hole's periodic images. Each functional takes the same structure, which r²SCAN+rVV10 in our DFT code relaxed, mostly from a learned potential's proposal. Each element's binding energies are tied to one measured line, so the functionals' agreement on their size shows little, and it's their changes between members that test them. The runs have a frozen core, and on our test molecules r²SCAN's 2p shifts of Al, Si, P and S were on average 6 to 7% larger than all-electron PySCF's, by up to 0.6 eV, and some metals' were off by as large a share or more. A small shift whose initial- and final-state parts nearly cancel can be off by a larger one. A member with unlike atoms of an element gives the sort that its note names. Unless the quantity names an element, that atom can be of another element from one member to the next, as the one that binds comes first. Outside metals each face has its own zero, its vacuum level, so a change of binding energy between faces includes that of their potentials, and spectra wouldn't show it as it stands. Members can differ in their site and coverage, and their own records have the known errors."], "members": [{"member": "bare Al(111)", "note": "2p3/2 of Si in SiMe2(NMe2)2, bonded to 2 N and 2 C; its own record has a doubt; its sort is unchecked against measurements. With a hole in every cell the work function is under 2 eV, so the species probably draws too many electrons.", "r²SCAN": 102.21, "RPBE": 102.17, "PBEsol": 102.07}, {"member": "bare Co(0001)", "note": "2p3/2 of Si in SiMe2(NMe2)2, bonded to 2 N and 2 C; its own record has a doubt; its sort is unchecked against measurements. With a hole in every cell the work function is under 2 eV, so the species probably draws too many electrons.", "r²SCAN": 101.83, "RPBE": 101.79, "PBEsol": 101.69}, {"member": "bare Cu(111)", "note": "2p3/2 of Si in SiMe2(NMe2)2, bonded to 2 N and 2 C; its own record has a doubt; its sort is unchecked against measurements. With a hole in every cell the work function is under 2 eV, so the species probably draws too many electrons.", "r²SCAN": 101.83, "RPBE": 101.79, "PBEsol": 101.66}, {"member": "bare Mo(110)", "note": "2p3/2 of Si in SiMe2(NMe2)2, bonded to 2 N and 2 C; its own record has a doubt; its sort is unchecked against measurements. With a hole in every cell the work function is under 2 eV, so the species probably draws too many electrons.", "r²SCAN": 102.15, "RPBE": 102.05, "PBEsol": 101.98}, {"member": "bare Ru(0001)", "note": "2p3/2 of Si in SiMe2(NMe2)2, bonded to 2 N and 2 C; its own record has a doubt; its sort is unchecked against measurements. With a hole in every cell the work function is under 2 eV, so the species probably draws too many electrons.", "r²SCAN": 101.96, "RPBE": 101.87, "PBEsol": 101.78}, {"member": "bare Rh(111)", "note": "2p3/2 of Si in SiMe2(NMe2)2, bonded to 2 N and 2 C; its own record has a doubt; its sort is unchecked against measurements. With a hole in every cell the work function is under 2 eV, so the species probably draws too many electrons.", "r²SCAN": 101.88, "RPBE": 101.8, "PBEsol": 101.7}, {"member": "bare Pd(111)", "note": "2p3/2 of Si in SiMe2(NMe2)2, bonded to 2 N and 2 C; its sort is unchecked against measurements", "r²SCAN": 101.5, "RPBE": 101.44, "PBEsol": 101.34}, {"member": "bare Ta(110)", "note": "2p3/2 of Si in SiMe2(NMe2)2, bonded to 2 N and 2 C; its sort is unchecked against measurements", "r²SCAN": 102.13, "RPBE": 102.06, "PBEsol": 102.0}, {"member": "bare W(110)", "note": "2p3/2 of Si in SiMe2(NMe2)2, bonded to 2 N and 2 C; its own record has a doubt; its sort is unchecked against measurements. With a hole in every cell the work function is under 2 eV, so the species probably draws too many electrons.", "r²SCAN": 102.06, "RPBE": 101.99, "PBEsol": 101.94}, {"member": "bare Ir(111)", "note": "2p3/2 of Si in SiMe2(NMe2)2, bonded to 2 N and 2 C; its own record has a doubt; its sort is unchecked against measurements. With a hole in every cell the work function is under 2 eV, so the species probably draws too many electrons.", "r²SCAN": 101.79, "RPBE": 101.75, "PBEsol": 101.67}, {"member": "bare Pt(111)", "note": "2p3/2 of Si in SiMe2(NMe2)2, bonded to 2 N and 2 C; its sort is unchecked against measurements", "r²SCAN": 101.6, "RPBE": 101.57, "PBEsol": 101.49}], "agreement": {"margin": 0.1, "all methods": {"on_each_member's_sign": {"agree": 11, "disagree": 0}, "on_each_pair's_order": {"agree": 39, "disagree": 0, "too_close_to_tell": 16}}, "RPBE against r²SCAN": {"on_each_member's_sign": {"agree": 11, "disagree": 0}, "on_each_pair's_order": {"agree": 39, "disagree": 0, "too_close_to_tell": 16}, "mean_difference": -0.06, "mean_absolute_difference_as_percent_of_the_mean_size": 0.1, "mean_absolute_difference_in_changes_between_members_as_percent_of_their_mean_size": 10.3}, "PBEsol against r²SCAN": {"on_each_member's_sign": {"agree": 11, "disagree": 0}, "on_each_pair's_order": {"agree": 40, "disagree": 0, "too_close_to_tell": 15}, "mean_difference": -0.147, "mean_absolute_difference_as_percent_of_the_mean_size": 0.1, "mean_absolute_difference_in_changes_between_members_as_percent_of_their_mean_size": 11.4}}}, {"quantity": "shift from free SiMe2(NMe2)2's Si bonded to 2 N and 2 C, in eV", "methods_and_checks": ["Plane-wave PAW DFT in VASP 6.6.1, as the difference of total energies with and without a core hole, corrected on a surface for the hole's periodic images. Each functional takes the same structure, which r²SCAN+rVV10 in our DFT code relaxed, mostly from a learned potential's proposal. Each element's binding energies are tied to one measured line, so the functionals' agreement on their size shows little, and it's their changes between members that test them. The runs have a frozen core, and on our test molecules r²SCAN's 2p shifts of Al, Si, P and S were on average 6 to 7% larger than all-electron PySCF's, by up to 0.6 eV, and some metals' were off by as large a share or more. A small shift whose initial- and final-state parts nearly cancel can be off by a larger one. A member with unlike atoms of an element gives the sort that its note names. Unless the quantity names an element, that atom can be of another element from one member to the next, as the one that binds comes first. Outside metals each face has its own zero, its vacuum level, so a change of binding energy between faces includes that of their potentials, and spectra wouldn't show it as it stands. Members can differ in their site and coverage, and their own records have the known errors."], "members": [{"member": "bare Al(111)", "note": "2p3/2 of Si in SiMe2(NMe2)2, bonded to 2 N and 2 C; counted from free SiMe2(NMe2)2's Si bonded to 2 N and 2 C; its own record has a doubt; its sort is unchecked against measurements. With a hole in every cell the work function is under 2 eV, so the species probably draws too many electrons.", "r²SCAN": 0.34, "RPBE": 0.28, "PBEsol": 0.27}, {"member": "bare Co(0001)", "note": "2p3/2 of Si in SiMe2(NMe2)2, bonded to 2 N and 2 C; counted from free SiMe2(NMe2)2's Si bonded to 2 N and 2 C; its own record has a doubt; its sort is unchecked against measurements. With a hole in every cell the work function is under 2 eV, so the species probably draws too many electrons.", "r²SCAN": 0.9, "RPBE": 0.72, "PBEsol": 0.89}, {"member": "bare Cu(111)", "note": "2p3/2 of Si in SiMe2(NMe2)2, bonded to 2 N and 2 C; counted from free SiMe2(NMe2)2's Si bonded to 2 N and 2 C; its own record has a doubt; its sort is unchecked against measurements. With a hole in every cell the work function is under 2 eV, so the species probably draws too many electrons.", "r²SCAN": 0.74, "RPBE": 0.54, "PBEsol": 0.68}, {"member": "bare Mo(110)", "note": "2p3/2 of Si in SiMe2(NMe2)2, bonded to 2 N and 2 C; counted from free SiMe2(NMe2)2's Si bonded to 2 N and 2 C; its own record has a doubt; its sort is unchecked against measurements. With a hole in every cell the work function is under 2 eV, so the species probably draws too many electrons.", "r²SCAN": 0.85, "RPBE": 0.64, "PBEsol": 0.81}, {"member": "bare Ru(0001)", "note": "2p3/2 of Si in SiMe2(NMe2)2, bonded to 2 N and 2 C; counted from free SiMe2(NMe2)2's Si bonded to 2 N and 2 C; its own record has a doubt; its sort is unchecked against measurements. With a hole in every cell the work function is under 2 eV, so the species probably draws too many electrons.", "r²SCAN": 1.07, "RPBE": 0.88, "PBEsol": 1.05}, {"member": "bare Rh(111)", "note": "2p3/2 of Si in SiMe2(NMe2)2, bonded to 2 N and 2 C; counted from free SiMe2(NMe2)2's Si bonded to 2 N and 2 C; its own record has a doubt; its sort is unchecked against measurements. With a hole in every cell the work function is under 2 eV, so the species probably draws too many electrons.", "r²SCAN": 1.08, "RPBE": 0.91, "PBEsol": 1.08}, {"member": "bare Pd(111)", "note": "2p3/2 of Si in SiMe2(NMe2)2, bonded to 2 N and 2 C; counted from free SiMe2(NMe2)2's Si bonded to 2 N and 2 C; its sort is unchecked against measurements", "r²SCAN": 0.84, "RPBE": 0.66, "PBEsol": 0.83}, {"member": "bare Ta(110)", "note": "2p3/2 of Si in SiMe2(NMe2)2, bonded to 2 N and 2 C; counted from free SiMe2(NMe2)2's Si bonded to 2 N and 2 C; its sort is unchecked against measurements", "r²SCAN": 1.08, "RPBE": 0.86, "PBEsol": 0.98}, {"member": "bare W(110)", "note": "2p3/2 of Si in SiMe2(NMe2)2, bonded to 2 N and 2 C; counted from free SiMe2(NMe2)2's Si bonded to 2 N and 2 C; its own record has a doubt; its sort is unchecked against measurements. With a hole in every cell the work function is under 2 eV, so the species probably draws too many electrons.", "r²SCAN": 1.03, "RPBE": 0.82, "PBEsol": 0.95}, {"member": "bare Ir(111)", "note": "2p3/2 of Si in SiMe2(NMe2)2, bonded to 2 N and 2 C; counted from free SiMe2(NMe2)2's Si bonded to 2 N and 2 C; its own record has a doubt; its sort is unchecked against measurements. With a hole in every cell the work function is under 2 eV, so the species probably draws too many electrons.", "r²SCAN": 1.41, "RPBE": 1.25, "PBEsol": 1.41}, {"member": "bare Pt(111)", "note": "2p3/2 of Si in SiMe2(NMe2)2, bonded to 2 N and 2 C; counted from free SiMe2(NMe2)2's Si bonded to 2 N and 2 C; its sort is unchecked against measurements", "r²SCAN": 1.44, "RPBE": 1.25, "PBEsol": 1.42}], "agreement": {"margin": 0.1, "all methods": {"on_each_member's_sign": {"agree": 11, "disagree": 0}, "on_each_pair's_order": {"agree": 41, "disagree": 0, "too_close_to_tell": 14}}, "RPBE against r²SCAN": {"on_each_member's_sign": {"agree": 11, "disagree": 0}, "on_each_pair's_order": {"agree": 42, "disagree": 0, "too_close_to_tell": 13}, "mean_difference": -0.179, "mean_absolute_difference_as_percent_of_the_mean_size": 18.3, "mean_absolute_difference_in_changes_between_members_as_percent_of_their_mean_size": 12.3}, "PBEsol against r²SCAN": {"on_each_member's_sign": {"agree": 11, "disagree": 0}, "on_each_pair's_order": {"agree": 42, "disagree": 0, "too_close_to_tell": 13}, "mean_difference": -0.0373, "mean_absolute_difference_as_percent_of_the_mean_size": 3.8, "mean_absolute_difference_in_changes_between_members_as_percent_of_their_mean_size": 11.8}}}, {"quantity": "N 1s binding energy from the Fermi level, in eV", "methods_and_checks": ["Plane-wave PAW DFT in VASP 6.6.1, as the difference of total energies with and without a core hole, corrected on a surface for the hole's periodic images. Each functional takes the same structure, which r²SCAN+rVV10 in our DFT code relaxed, mostly from a learned potential's proposal. Each element's binding energies are tied to one measured line, so the functionals' agreement on their size shows little, and it's their changes between members that test them. The runs have a frozen core, and on our test molecules r²SCAN's 2p shifts of Al, Si, P and S were on average 6 to 7% larger than all-electron PySCF's, by up to 0.6 eV, and some metals' were off by as large a share or more. A small shift whose initial- and final-state parts nearly cancel can be off by a larger one. A member with unlike atoms of an element gives the sort that its note names. Unless the quantity names an element, that atom can be of another element from one member to the next, as the one that binds comes first. Outside metals each face has its own zero, its vacuum level, so a change of binding energy between faces includes that of their potentials, and spectra wouldn't show it as it stands. Members can differ in their site and coverage, and their own records have the known errors."], "members": [{"member": "bare Al(111)", "note": "1s of N in SiMe2(NMe2)2, bonded to 2 C and Si, and to Al of the surface; its own record has a doubt; its sort is unchecked against measurements. With a hole in every cell the work function is under 2 eV, so the species probably draws too many electrons.", "r²SCAN": 400.07, "RPBE": 400.03, "PBEsol": 400.12}, {"member": "bare Co(0001)", "note": "1s of N in SiMe2(NMe2)2, bonded to 2 C and Si, and to Co of the surface; its own record has a doubt; its sort is unchecked against measurements. With a hole in every cell the work function is under 2 eV, so the species probably draws too many electrons.", "r²SCAN": 399.55, "RPBE": 399.52, "PBEsol": 399.58}, {"member": "bare Cu(111)", "note": "1s of N in SiMe2(NMe2)2, bonded to 2 C and Si, and to Cu of the surface; its own record has a doubt; its sort is unchecked against measurements. With a hole in every cell the work function is under 2 eV, so the species probably draws too many electrons.", "r²SCAN": 399.41, "RPBE": 399.42, "PBEsol": 399.46}, {"member": "bare Mo(110)", "note": "1s of N in SiMe2(NMe2)2, bonded to 2 C and Si, and to Mo of the surface; its sort is unchecked against measurements", "r²SCAN": 399.91, "RPBE": 399.87, "PBEsol": 399.96}, {"member": "bare Ru(0001)", "note": "1s of N in SiMe2(NMe2)2, bonded to 2 C and Si, and to Ru of the surface; its sort is unchecked against measurements", "r²SCAN": 399.73, "RPBE": 399.71, "PBEsol": 399.78}, {"member": "bare Rh(111)", "note": "1s of N in SiMe2(NMe2)2, bonded to 2 C and Si, and to Rh of the surface; its sort is unchecked against measurements", "r²SCAN": 399.65, "RPBE": 399.63, "PBEsol": 399.69}, {"member": "bare Pd(111)", "note": "1s of N in SiMe2(NMe2)2, bonded to 2 C and Si, and to Pd of the surface; its sort is unchecked against measurements", "r²SCAN": 399.13, "RPBE": 399.13, "PBEsol": 399.2}, {"member": "bare Ta(110)", "note": "1s of N in SiMe2(NMe2)2, bonded to 2 C and Si, and to Ta of the surface; its sort is unchecked against measurements", "r²SCAN": 399.99, "RPBE": 399.97, "PBEsol": 400.07}, {"member": "bare W(110)", "note": "1s of N in SiMe2(NMe2)2, bonded to 2 C and Si, and to W of the surface; its sort is unchecked against measurements", "r²SCAN": 399.87, "RPBE": 399.87, "PBEsol": 399.97}, {"member": "bare Ir(111)", "note": "1s of N in SiMe2(NMe2)2, bonded to 2 C and Si, and to Ir of the surface; its sort is unchecked against measurements", "r²SCAN": 399.59, "RPBE": 399.61, "PBEsol": 399.7}, {"member": "bare Pt(111)", "note": "1s of N in SiMe2(NMe2)2, bonded to 2 C and Si, and to Pt of the surface; its sort is unchecked against measurements", "r²SCAN": 399.34, "RPBE": 399.37, "PBEsol": 399.46}], "agreement": {"margin": 0.1, "all methods": {"on_each_member's_sign": {"agree": 11, "disagree": 0}, "on_each_pair's_order": {"agree": 44, "disagree": 0, "too_close_to_tell": 11}}, "RPBE against r²SCAN": {"on_each_member's_sign": {"agree": 11, "disagree": 0}, "on_each_pair's_order": {"agree": 44, "disagree": 0, "too_close_to_tell": 11}, "mean_difference": -0.01, "mean_absolute_difference_as_percent_of_the_mean_size": 0.0, "mean_absolute_difference_in_changes_between_members_as_percent_of_their_mean_size": 8.0}, "PBEsol against r²SCAN": {"on_each_member's_sign": {"agree": 11, "disagree": 0}, "on_each_pair's_order": {"agree": 45, "disagree": 0, "too_close_to_tell": 10}, "mean_difference": 0.0682, "mean_absolute_difference_as_percent_of_the_mean_size": 0.0, "mean_absolute_difference_in_changes_between_members_as_percent_of_their_mean_size": 10.0}}}, {"quantity": "shift from free SiMe2(NMe2)2's N bonded to 2 C and Si, in eV", "methods_and_checks": ["Plane-wave PAW DFT in VASP 6.6.1, as the difference of total energies with and without a core hole, corrected on a surface for the hole's periodic images. Each functional takes the same structure, which r²SCAN+rVV10 in our DFT code relaxed, mostly from a learned potential's proposal. Each element's binding energies are tied to one measured line, so the functionals' agreement on their size shows little, and it's their changes between members that test them. The runs have a frozen core, and on our test molecules r²SCAN's 2p shifts of Al, Si, P and S were on average 6 to 7% larger than all-electron PySCF's, by up to 0.6 eV, and some metals' were off by as large a share or more. A small shift whose initial- and final-state parts nearly cancel can be off by a larger one. A member with unlike atoms of an element gives the sort that its note names. Unless the quantity names an element, that atom can be of another element from one member to the next, as the one that binds comes first. Outside metals each face has its own zero, its vacuum level, so a change of binding energy between faces includes that of their potentials, and spectra wouldn't show it as it stands. Members can differ in their site and coverage, and their own records have the known errors."], "members": [{"member": "bare Al(111)", "note": "1s of N in SiMe2(NMe2)2, bonded to 2 C and Si, and to Al of the surface; counted from free SiMe2(NMe2)2's N bonded to 2 C and Si; its own record has a doubt; its sort is unchecked against measurements. With a hole in every cell the work function is under 2 eV, so the species probably draws too many electrons.", "r²SCAN": 0.49, "RPBE": 0.39, "PBEsol": 0.41}, {"member": "bare Co(0001)", "note": "1s of N in SiMe2(NMe2)2, bonded to 2 C and Si, and to Co of the surface; counted from free SiMe2(NMe2)2's N bonded to 2 C and Si; its own record has a doubt; its sort is unchecked against measurements. With a hole in every cell the work function is under 2 eV, so the species probably draws too many electrons.", "r²SCAN": 0.92, "RPBE": 0.7, "PBEsol": 0.87}, {"member": "bare Cu(111)", "note": "1s of N in SiMe2(NMe2)2, bonded to 2 C and Si, and to Cu of the surface; counted from free SiMe2(NMe2)2's N bonded to 2 C and Si; its own record has a doubt; its sort is unchecked against measurements. With a hole in every cell the work function is under 2 eV, so the species probably draws too many electrons.", "r²SCAN": 0.61, "RPBE": 0.43, "PBEsol": 0.57}, {"member": "bare Mo(110)", "note": "1s of N in SiMe2(NMe2)2, bonded to 2 C and Si, and to Mo of the surface; counted from free SiMe2(NMe2)2's N bonded to 2 C and Si; its sort is unchecked against measurements", "r²SCAN": 0.89, "RPBE": 0.71, "PBEsol": 0.88}, {"member": "bare Ru(0001)", "note": "1s of N in SiMe2(NMe2)2, bonded to 2 C and Si, and to Ru of the surface; counted from free SiMe2(NMe2)2's N bonded to 2 C and Si; its sort is unchecked against measurements", "r²SCAN": 1.13, "RPBE": 0.97, "PBEsol": 1.14}, {"member": "bare Rh(111)", "note": "1s of N in SiMe2(NMe2)2, bonded to 2 C and Si, and to Rh of the surface; counted from free SiMe2(NMe2)2's N bonded to 2 C and Si; its sort is unchecked against measurements", "r²SCAN": 1.13, "RPBE": 0.99, "PBEsol": 1.17}, {"member": "bare Pd(111)", "note": "1s of N in SiMe2(NMe2)2, bonded to 2 C and Si, and to Pd of the surface; counted from free SiMe2(NMe2)2's N bonded to 2 C and Si; its sort is unchecked against measurements", "r²SCAN": 0.76, "RPBE": 0.61, "PBEsol": 0.79}, {"member": "bare Ta(110)", "note": "1s of N in SiMe2(NMe2)2, bonded to 2 C and Si, and to Ta of the surface; counted from free SiMe2(NMe2)2's N bonded to 2 C and Si; its sort is unchecked against measurements", "r²SCAN": 1.22, "RPBE": 1.03, "PBEsol": 1.14}, {"member": "bare W(110)", "note": "1s of N in SiMe2(NMe2)2, bonded to 2 C and Si, and to W of the surface; counted from free SiMe2(NMe2)2's N bonded to 2 C and Si; its sort is unchecked against measurements", "r²SCAN": 1.13, "RPBE": 0.95, "PBEsol": 1.08}, {"member": "bare Ir(111)", "note": "1s of N in SiMe2(NMe2)2, bonded to 2 C and Si, and to Ir of the surface; counted from free SiMe2(NMe2)2's N bonded to 2 C and Si; its sort is unchecked against measurements", "r²SCAN": 1.5, "RPBE": 1.36, "PBEsol": 1.54}, {"member": "bare Pt(111)", "note": "1s of N in SiMe2(NMe2)2, bonded to 2 C and Si, and to Pt of the surface; counted from free SiMe2(NMe2)2's N bonded to 2 C and Si; its sort is unchecked against measurements", "r²SCAN": 1.47, "RPBE": 1.3, "PBEsol": 1.48}], "agreement": {"margin": 0.1, "all methods": {"on_each_member's_sign": {"agree": 11, "disagree": 0}, "on_each_pair's_order": {"agree": 44, "disagree": 0, "too_close_to_tell": 11}}, "RPBE against r²SCAN": {"on_each_member's_sign": {"agree": 11, "disagree": 0}, "on_each_pair's_order": {"agree": 44, "disagree": 0, "too_close_to_tell": 11}, "mean_difference": -0.165, "mean_absolute_difference_as_percent_of_the_mean_size": 16.1, "mean_absolute_difference_in_changes_between_members_as_percent_of_their_mean_size": 9.5}, "PBEsol against r²SCAN": {"on_each_member's_sign": {"agree": 11, "disagree": 0}, "on_each_pair's_order": {"agree": 45, "disagree": 0, "too_close_to_tell": 10}, "mean_difference": -0.0164, "mean_absolute_difference_as_percent_of_the_mean_size": 3.9, "mean_absolute_difference_in_changes_between_members_as_percent_of_their_mean_size": 14.1}}}, {"quantity": "C 1s binding energy from the Fermi level, in eV", "methods_and_checks": ["Plane-wave PAW DFT in VASP 6.6.1, as the difference of total energies with and without a core hole, corrected on a surface for the hole's periodic images. Each functional takes the same structure, which r²SCAN+rVV10 in our DFT code relaxed, mostly from a learned potential's proposal. Each element's binding energies are tied to one measured line, so the functionals' agreement on their size shows little, and it's their changes between members that test them. The runs have a frozen core, and on our test molecules r²SCAN's 2p shifts of Al, Si, P and S were on average 6 to 7% larger than all-electron PySCF's, by up to 0.6 eV, and some metals' were off by as large a share or more. A small shift whose initial- and final-state parts nearly cancel can be off by a larger one. A member with unlike atoms of an element gives the sort that its note names. Unless the quantity names an element, that atom can be of another element from one member to the next, as the one that binds comes first. Outside metals each face has its own zero, its vacuum level, so a change of binding energy between faces includes that of their potentials, and spectra wouldn't show it as it stands. Members can differ in their site and coverage, and their own records have the known errors."], "members": [{"member": "bare Al(111)", "note": "1s of C in SiMe2(NMe2)2, bonded to 3 H and N; its own record has a doubt; its sort is unchecked against measurements. With a hole in every cell the work function is under 2 eV, so the species probably draws too many electrons.", "r²SCAN": 286.43, "RPBE": 286.35, "PBEsol": 286.31}, {"member": "bare Co(0001)", "note": "1s of C in SiMe2(NMe2)2, bonded to 3 H and N; its own record has a doubt; its sort is unchecked against measurements. With a hole in every cell the work function is under 2 eV, so the species probably draws too many electrons.", "r²SCAN": 285.83, "RPBE": 285.79, "PBEsol": 285.7}, {"member": "bare Cu(111)", "note": "1s of C in SiMe2(NMe2)2, bonded to 3 H and N; its own record has a doubt; its sort is unchecked against measurements. With a hole in every cell the work function is under 2 eV, so the species probably draws too many electrons.", "r²SCAN": 285.91, "RPBE": 285.87, "PBEsol": 285.77}, {"member": "bare Mo(110)", "note": "1s of C in SiMe2(NMe2)2, bonded to 3 H and N; its sort is unchecked against measurements", "r²SCAN": 286.08, "RPBE": 285.99, "PBEsol": 285.92}, {"member": "bare Ru(0001)", "note": "1s of C in SiMe2(NMe2)2, bonded to 3 H and N; its sort is unchecked against measurements", "r²SCAN": 285.78, "RPBE": 285.69, "PBEsol": 285.61}, {"member": "bare Rh(111)", "note": "1s of C in SiMe2(NMe2)2, bonded to 3 H and N; its sort is unchecked against measurements", "r²SCAN": 285.71, "RPBE": 285.63, "PBEsol": 285.54}, {"member": "bare Pd(111)", "note": "1s of C in SiMe2(NMe2)2, bonded to 3 H and N; its sort is unchecked against measurements", "r²SCAN": 285.47, "RPBE": 285.41, "PBEsol": 285.31}, {"member": "bare Ta(110)", "note": "1s of C in SiMe2(NMe2)2, bonded to 3 H and N; its sort is unchecked against measurements", "r²SCAN": 286.06, "RPBE": 286.0, "PBEsol": 285.96}, {"member": "bare W(110)", "note": "1s of C in SiMe2(NMe2)2, bonded to 3 H and N; its sort is unchecked against measurements", "r²SCAN": 285.96, "RPBE": 285.89, "PBEsol": 285.85}, {"member": "bare Ir(111)", "note": "1s of C in SiMe2(NMe2)2, bonded to 3 H and N; its sort is unchecked against measurements", "r²SCAN": 285.53, "RPBE": 285.51, "PBEsol": 285.43}, {"member": "bare Pt(111)", "note": "1s of C in SiMe2(NMe2)2, bonded to 3 H and N; its sort is unchecked against measurements", "r²SCAN": 285.39, "RPBE": 285.37, "PBEsol": 285.29}], "agreement": {"margin": 0.1, "all methods": {"on_each_member's_sign": {"agree": 11, "disagree": 0}, "on_each_pair's_order": {"agree": 45, "disagree": 0, "too_close_to_tell": 10}}, "RPBE against r²SCAN": {"on_each_member's_sign": {"agree": 11, "disagree": 0}, "on_each_pair's_order": {"agree": 45, "disagree": 0, "too_close_to_tell": 10}, "mean_difference": -0.0591, "mean_absolute_difference_as_percent_of_the_mean_size": 0.0, "mean_absolute_difference_in_changes_between_members_as_percent_of_their_mean_size": 8.5}, "PBEsol against r²SCAN": {"on_each_member's_sign": {"agree": 11, "disagree": 0}, "on_each_pair's_order": {"agree": 46, "disagree": 0, "too_close_to_tell": 9}, "mean_difference": -0.133, "mean_absolute_difference_as_percent_of_the_mean_size": 0.0, "mean_absolute_difference_in_changes_between_members_as_percent_of_their_mean_size": 9.4}}}, {"quantity": "shift from free SiMe2(NMe2)2's C bonded to 3 H and N, in eV", "methods_and_checks": ["Plane-wave PAW DFT in VASP 6.6.1, as the difference of total energies with and without a core hole, corrected on a surface for the hole's periodic images. Each functional takes the same structure, which r²SCAN+rVV10 in our DFT code relaxed, mostly from a learned potential's proposal. Each element's binding energies are tied to one measured line, so the functionals' agreement on their size shows little, and it's their changes between members that test them. The runs have a frozen core, and on our test molecules r²SCAN's 2p shifts of Al, Si, P and S were on average 6 to 7% larger than all-electron PySCF's, by up to 0.6 eV, and some metals' were off by as large a share or more. A small shift whose initial- and final-state parts nearly cancel can be off by a larger one. A member with unlike atoms of an element gives the sort that its note names. Unless the quantity names an element, that atom can be of another element from one member to the next, as the one that binds comes first. Outside metals each face has its own zero, its vacuum level, so a change of binding energy between faces includes that of their potentials, and spectra wouldn't show it as it stands. Members can differ in their site and coverage, and their own records have the known errors."], "members": [{"member": "bare Al(111)", "note": "1s of C in SiMe2(NMe2)2, bonded to 3 H and N; counted from free SiMe2(NMe2)2's C bonded to 3 H and N; its own record has a doubt; its sort is unchecked against measurements. With a hole in every cell the work function is under 2 eV, so the species probably draws too many electrons.", "r²SCAN": -0.54, "RPBE": -0.65, "PBEsol": -0.61}, {"member": "bare Co(0001)", "note": "1s of C in SiMe2(NMe2)2, bonded to 3 H and N; counted from free SiMe2(NMe2)2's C bonded to 3 H and N; its own record has a doubt; its sort is unchecked against measurements. With a hole in every cell the work function is under 2 eV, so the species probably draws too many electrons.", "r²SCAN": -0.19, "RPBE": -0.39, "PBEsol": -0.21}, {"member": "bare Cu(111)", "note": "1s of C in SiMe2(NMe2)2, bonded to 3 H and N; counted from free SiMe2(NMe2)2's C bonded to 3 H and N; its own record has a doubt; its sort is unchecked against measurements. With a hole in every cell the work function is under 2 eV, so the species probably draws too many electrons.", "r²SCAN": -0.28, "RPBE": -0.48, "PBEsol": -0.33}, {"member": "bare Mo(110)", "note": "1s of C in SiMe2(NMe2)2, bonded to 3 H and N; counted from free SiMe2(NMe2)2's C bonded to 3 H and N; its sort is unchecked against measurements", "r²SCAN": -0.32, "RPBE": -0.53, "PBEsol": -0.35}, {"member": "bare Ru(0001)", "note": "1s of C in SiMe2(NMe2)2, bonded to 3 H and N; counted from free SiMe2(NMe2)2's C bonded to 3 H and N; its sort is unchecked against measurements", "r²SCAN": -0.21, "RPBE": -0.4, "PBEsol": -0.23}, {"member": "bare Rh(111)", "note": "1s of C in SiMe2(NMe2)2, bonded to 3 H and N; counted from free SiMe2(NMe2)2's C bonded to 3 H and N; its sort is unchecked against measurements", "r²SCAN": -0.19, "RPBE": -0.36, "PBEsol": -0.19}, {"member": "bare Pd(111)", "note": "1s of C in SiMe2(NMe2)2, bonded to 3 H and N; counted from free SiMe2(NMe2)2's C bonded to 3 H and N; its sort is unchecked against measurements", "r²SCAN": -0.29, "RPBE": -0.48, "PBEsol": -0.3}, {"member": "bare Ta(110)", "note": "1s of C in SiMe2(NMe2)2, bonded to 3 H and N; counted from free SiMe2(NMe2)2's C bonded to 3 H and N; its sort is unchecked against measurements", "r²SCAN": -0.09, "RPBE": -0.3, "PBEsol": -0.17}, {"member": "bare W(110)", "note": "1s of C in SiMe2(NMe2)2, bonded to 3 H and N; counted from free SiMe2(NMe2)2's C bonded to 3 H and N; its sort is unchecked against measurements", "r²SCAN": -0.17, "RPBE": -0.39, "PBEsol": -0.25}, {"member": "bare Ir(111)", "note": "1s of C in SiMe2(NMe2)2, bonded to 3 H and N; counted from free SiMe2(NMe2)2's C bonded to 3 H and N; its sort is unchecked against measurements", "r²SCAN": 0.05, "RPBE": -0.1, "PBEsol": 0.06}, {"member": "bare Pt(111)", "note": "1s of C in SiMe2(NMe2)2, bonded to 3 H and N; counted from free SiMe2(NMe2)2's C bonded to 3 H and N; its sort is unchecked against measurements", "r²SCAN": 0.14, "RPBE": -0.06, "PBEsol": 0.11}], "agreement": {"margin": 0.1, "all methods": {"on_each_member's_sign": {"agree": 8, "disagree": 0, "too_close_to_tell": 3}, "on_each_pair's_order": {"agree": 32, "disagree": 0, "too_close_to_tell": 23}}, "RPBE against r²SCAN": {"on_each_member's_sign": {"agree": 8, "disagree": 0, "too_close_to_tell": 3}, "on_each_pair's_order": {"agree": 33, "disagree": 0, "too_close_to_tell": 22}, "mean_difference": -0.186, "mean_absolute_difference_as_percent_of_the_mean_size": 83.0, "mean_absolute_difference_in_changes_between_members_as_percent_of_their_mean_size": 16.4}, "PBEsol against r²SCAN": {"on_each_member's_sign": {"agree": 9, "disagree": 0, "too_close_to_tell": 2}, "on_each_pair's_order": {"agree": 32, "disagree": 0, "too_close_to_tell": 23}, "mean_difference": -0.0345, "mean_absolute_difference_as_percent_of_the_mean_size": 16.2, "mean_absolute_difference_in_changes_between_members_as_percent_of_their_mean_size": 17.8}}}, {"quantity": "shift from free SiMe2(NMe2)2's C bonded to 3 H and Si, in eV", "methods_and_checks": ["Plane-wave PAW DFT in VASP 6.6.1, as the difference of total energies with and without a core hole, corrected on a surface for the hole's periodic images. Each functional takes the same structure, which r²SCAN+rVV10 in our DFT code relaxed, mostly from a learned potential's proposal. Each element's binding energies are tied to one measured line, so the functionals' agreement on their size shows little, and it's their changes between members that test them. The runs have a frozen core, and on our test molecules r²SCAN's 2p shifts of Al, Si, P and S were on average 6 to 7% larger than all-electron PySCF's, by up to 0.6 eV, and some metals' were off by as large a share or more. A small shift whose initial- and final-state parts nearly cancel can be off by a larger one. A member with unlike atoms of an element gives the sort that its note names. Unless the quantity names an element, that atom can be of another element from one member to the next, as the one that binds comes first. Outside metals each face has its own zero, its vacuum level, so a change of binding energy between faces includes that of their potentials, and spectra wouldn't show it as it stands. Members can differ in their site and coverage, and their own records have the known errors."], "members": [{"member": "bare Al(111)", "note": "1s of C in SiMe2(NMe2)2, bonded to 3 H and Si; counted from free SiMe2(NMe2)2's C bonded to 3 H and Si; its own record has a doubt; its sort is unchecked against measurements. With a hole in every cell the work function is under 2 eV, so the species probably draws too many electrons.", "r²SCAN": -0.45, "RPBE": -0.54, "PBEsol": -0.51}, {"member": "bare Co(0001)", "note": "1s of C in SiMe2(NMe2)2, bonded to 3 H and Si; counted from free SiMe2(NMe2)2's C bonded to 3 H and Si; its own record has a doubt; its sort is unchecked against measurements. With a hole in every cell the work function is under 2 eV, so the species probably draws too many electrons.", "r²SCAN": 0.1, "RPBE": -0.1, "PBEsol": 0.07}, {"member": "bare Cu(111)", "note": "1s of C in SiMe2(NMe2)2, bonded to 3 H and Si; counted from free SiMe2(NMe2)2's C bonded to 3 H and Si; its own record has a doubt; its sort is unchecked against measurements. With a hole in every cell the work function is under 2 eV, so the species probably draws too many electrons.", "r²SCAN": 0.0, "RPBE": -0.2, "PBEsol": -0.05}, {"member": "bare Mo(110)", "note": "1s of C in SiMe2(NMe2)2, bonded to 3 H and Si; counted from free SiMe2(NMe2)2's C bonded to 3 H and Si; its own record has a doubt; its sort is unchecked against measurements. With a hole in every cell the work function is under 2 eV, so the species probably draws too many electrons.", "r²SCAN": -0.21, "RPBE": -0.41, "PBEsol": -0.22}, {"member": "bare Ru(0001)", "note": "1s of C in SiMe2(NMe2)2, bonded to 3 H and Si; counted from free SiMe2(NMe2)2's C bonded to 3 H and Si; its own record has a doubt; its sort is unchecked against measurements. With a hole in every cell the work function is under 2 eV, so the species probably draws too many electrons.", "r²SCAN": -0.02, "RPBE": -0.2, "PBEsol": -0.04}, {"member": "bare Rh(111)", "note": "1s of C in SiMe2(NMe2)2, bonded to 3 H and Si; counted from free SiMe2(NMe2)2's C bonded to 3 H and Si; its own record has a doubt; its sort is unchecked against measurements. With a hole in every cell the work function is under 2 eV, so the species probably draws too many electrons.", "r²SCAN": 0.05, "RPBE": -0.12, "PBEsol": 0.04}, {"member": "bare Pd(111)", "note": "1s of C in SiMe2(NMe2)2, bonded to 3 H and Si; counted from free SiMe2(NMe2)2's C bonded to 3 H and Si; its sort is unchecked against measurements", "r²SCAN": -0.07, "RPBE": -0.25, "PBEsol": -0.08}, {"member": "bare Ta(110)", "note": "1s of C in SiMe2(NMe2)2, bonded to 3 H and Si; counted from free SiMe2(NMe2)2's C bonded to 3 H and Si; its sort is unchecked against measurements", "r²SCAN": -0.03, "RPBE": -0.22, "PBEsol": -0.1}, {"member": "bare W(110)", "note": "1s of C in SiMe2(NMe2)2, bonded to 3 H and Si; counted from free SiMe2(NMe2)2's C bonded to 3 H and Si; its sort is unchecked against measurements", "r²SCAN": -0.03, "RPBE": -0.24, "PBEsol": -0.11}, {"member": "bare Ir(111)", "note": "1s of C in SiMe2(NMe2)2, bonded to 3 H and Si; counted from free SiMe2(NMe2)2's C bonded to 3 H and Si; its own record has a doubt; its sort is unchecked against measurements. With a hole in every cell the work function is under 2 eV, so the species probably draws too many electrons.", "r²SCAN": 0.33, "RPBE": 0.18, "PBEsol": 0.33}, {"member": "bare Pt(111)", "note": "1s of C in SiMe2(NMe2)2, bonded to 3 H and Si; counted from free SiMe2(NMe2)2's C bonded to 3 H and Si; its sort is unchecked against measurements", "r²SCAN": 0.4, "RPBE": 0.21, "PBEsol": 0.37}], "agreement": {"margin": 0.1, "all methods": {"on_each_member's_sign": {"agree": 4, "disagree": 0, "too_close_to_tell": 7}, "on_each_pair's_order": {"agree": 37, "disagree": 0, "too_close_to_tell": 18}}, "RPBE against r²SCAN": {"on_each_member's_sign": {"agree": 4, "disagree": 0, "too_close_to_tell": 7}, "on_each_pair's_order": {"agree": 37, "disagree": 0, "too_close_to_tell": 18}, "mean_difference": -0.178, "mean_absolute_difference_as_percent_of_the_mean_size": 116.0, "mean_absolute_difference_in_changes_between_members_as_percent_of_their_mean_size": 13.2}, "PBEsol against r²SCAN": {"on_each_member's_sign": {"agree": 4, "disagree": 0, "too_close_to_tell": 7}, "on_each_pair's_order": {"agree": 38, "disagree": 0, "too_close_to_tell": 17}, "mean_difference": -0.0336, "mean_absolute_difference_as_percent_of_the_mean_size": 21.9, "mean_absolute_difference_in_changes_between_members_as_percent_of_their_mean_size": 12.4}}}, {"quantity": "shift from the substrate's own line, of a surface atom that the species has changed, in eV", "methods_and_checks": ["Plane-wave PAW DFT in VASP 6.6.1, as the difference of total energies with and without a core hole, corrected on a surface for the hole's periodic images. Each functional takes the same structure, which r²SCAN+rVV10 in our DFT code relaxed, mostly from a learned potential's proposal. Each element's binding energies are tied to one measured line, so the functionals' agreement on their size shows little, and it's their changes between members that test them. The runs have a frozen core, and on our test molecules r²SCAN's 2p shifts of Al, Si, P and S were on average 6 to 7% larger than all-electron PySCF's, by up to 0.6 eV, and some metals' were off by as large a share or more. A small shift whose initial- and final-state parts nearly cancel can be off by a larger one. A member with unlike atoms of an element gives the sort that its note names. Unless the quantity names an element, that atom can be of another element from one member to the next, as the one that binds comes first. Outside metals each face has its own zero, its vacuum level, so a change of binding energy between faces includes that of their potentials, and spectra wouldn't show it as it stands. Members can differ in their site and coverage, and their own records have the known errors."], "members": [{"member": "bare Al(111)", "note": "2p3/2 of surface Al bonded to 6 Al, and to N of the species; its sort is unchecked against measurements", "r²SCAN": 0.48, "RPBE": 0.51, "PBEsol": 0.51}, {"member": "bare Co(0001)", "note": "2p3/2 of surface Co bonded to 9 Co, and to N of the species; its own record has a doubt; its sort is unchecked against measurements", "r²SCAN": -0.13, "RPBE": -0.17, "PBEsol": -0.16}, {"member": "bare Cu(111)", "note": "2p3/2 of surface Cu bonded to 9 Cu, and to N of the species; its sort is unchecked against measurements", "r²SCAN": -0.35, "RPBE": -0.36, "PBEsol": -0.37}, {"member": "bare Mo(110)", "note": "3d5/2 of surface Mo bonded to 10 Mo, and to N of the species; its sort is unchecked against measurements", "r²SCAN": -0.11, "RPBE": -0.13, "PBEsol": -0.11}, {"member": "bare Ru(0001)", "note": "3d5/2 of surface Ru bonded to 9 Ru, and to N of the species; its sort is unchecked against measurements", "r²SCAN": -0.22, "RPBE": -0.21, "PBEsol": -0.18}, {"member": "bare Rh(111)", "note": "3d5/2 of surface Rh bonded to 9 Rh, and to N of the species; its sort is unchecked against measurements", "r²SCAN": -0.16, "RPBE": -0.2, "PBEsol": -0.18}, {"member": "bare Pd(111)", "note": "3d5/2 of surface Pd bonded to 9 Pd, and to N of the species; its sort is unchecked against measurements", "r²SCAN": 0.03, "RPBE": -0.01, "PBEsol": 0.01}, {"member": "bare Ta(110)", "note": "4f7/2 of surface Ta bonded to 10 Ta, and to N of the species; its sort is unchecked against measurements", "r²SCAN": 0.68, "RPBE": 0.65, "PBEsol": 0.66}, {"member": "bare W(110)", "note": "4f7/2 of surface W bonded to 10 W, and to N of the species; its sort is unchecked against measurements", "r²SCAN": -0.13, "RPBE": -0.12, "PBEsol": -0.11}, {"member": "bare Ir(111)", "note": "4f7/2 of surface Ir bonded to 9 Ir, and to N of the species; its sort is unchecked against measurements", "r²SCAN": -0.21, "RPBE": -0.23, "PBEsol": -0.21}, {"member": "bare Pt(111)", "note": "4f7/2 of surface Pt bonded to 9 Pt, and to N of the species; its sort is unchecked against measurements", "r²SCAN": 0.06, "RPBE": 0.0, "PBEsol": 0.02}], "agreement": {"margin": 0.1, "all methods": {"on_each_member's_sign": {"agree": 9, "disagree": 0, "too_close_to_tell": 2}, "on_each_pair's_order": {"agree": 39, "disagree": 0, "too_close_to_tell": 16}}, "RPBE against r²SCAN": {"on_each_member's_sign": {"agree": 9, "disagree": 0, "too_close_to_tell": 2}, "on_each_pair's_order": {"agree": 39, "disagree": 0, "too_close_to_tell": 16}, "mean_difference": -0.0191, "mean_absolute_difference_as_percent_of_the_mean_size": 12.1, "mean_absolute_difference_in_changes_between_members_as_percent_of_their_mean_size": 9.5}, "PBEsol against r²SCAN": {"on_each_member's_sign": {"agree": 9, "disagree": 0, "too_close_to_tell": 2}, "on_each_pair's_order": {"agree": 39, "disagree": 0, "too_close_to_tell": 16}, "mean_difference": -0.00545, "mean_absolute_difference_as_percent_of_the_mean_size": 9.4, "mean_absolute_difference_in_changes_between_members_as_percent_of_their_mean_size": 9.0}}}]}